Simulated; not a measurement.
{"material": "amorphous Ta₃₇La₃₆Hf₂₇ oxide", "nominal_atomic_percent": {"Hf": 8.99, "La": 11.98, "O": 66.72, "Ta": 12.31}, "how_its_cells_were_made": "The learned potential PET-MAD-S 1.6 cooled 6 melts of about 99 atoms (starting temperature 4400 to 4500 K) at 97 to 99 K/ps, with its pressure corrected to DFT's, to 45% of their starting temperature, and then to 300 K in a few ps. VASP, in r²SCAN+rVV10 without spin, then relaxed each glass's atoms and volume at 0 K. Springs kept the hot anions from pairing. So fast a quench leaves more disorder than a real glass has, and the composition may really crystallise or unmix.", "cell": "Number 5 of 6. One cell's values scatter about the glass's.", "atoms_in_the_cell": {"Hf": 9, "La": 12, "O": 66, "Ta": 12}, "structure": {"method": "A learned potential's quench, last relaxed in r²SCAN+rVV10 by our DFT code.", "cubic_cell_side_angstrom": 11.167, "positions_angstrom": {"Hf": [[9.09, 7.74, 5.54], [0.67, 5.98, 3.77], [8.91, 4.66, 4.44], [1.99, 5.65, 0.35], [8.2, 3.16, 8.05], [10.36, 5.45, 7.39], [1.02, 8.43, 8.94], [2.71, 0.33, 4.69], [1.46, 8.73, 5.96]], "La": [[10.72, 9.88, 3.11], [9.67, 10.82, 8.37], [7.74, 7.97, 2.08], [2.81, 5.54, 7.5], [7.75, 7.71, 9.24], [3.77, 3.59, 2.91], [0.35, 2.69, 2.8], [4.32, 8.76, 10.4], [3.53, 7.94, 3.29], [0.62, 2.99, 9.97], [3.13, 0.84, 8.47], [8.93, 4.63, 0.55]], "O": [[7.51, 1.21, 8.32], [1.38, 7.46, 10.63], [10.35, 8.61, 9.81], [7.66, 9.96, 9.41], [0.36, 0.54, 1.72], [9.77, 4.26, 8.98], [1.95, 6.97, 5.1], [10.22, 7.71, 2.31], [4.5, 7.91, 5.5], [5.19, 1.82, 9.72], [5.71, 10.66, 0.15], [3.61, 1.54, 6.09], [10.75, 0.34, 10.42], [5.71, 1.56, 2.12], [5.62, 8.08, 8.2], [4.01, 4.46, 5.51], [8.41, 9.16, 4.11], [3.71, 6.79, 0.35], [5.42, 8.86, 2.06], [5.78, 10.28, 6.05], [0.36, 9.64, 7.45], [4.12, 10.54, 3.63], [2.89, 8.13, 7.86], [8.66, 4.36, 6.52], [5.77, 2.45, 4.66], [7.73, 3.55, 3.23], [2.62, 1.7, 3.26], [11.05, 5.73, 0.34], [0.65, 6.79, 7.76], [1.67, 4.35, 3.92], [6.16, 7.39, 11.03], [4.75, 5.52, 8.99], [1.97, 4.83, 9.68], [1.76, 9.69, 4.2], [8.89, 7.12, 0.12], [3.25, 10.47, 1.16], [4.65, 5.85, 2.56], [10.38, 5.97, 5.36], [8.89, 1.25, 2.54], [10.2, 2.66, 0.62], [0.63, 9.3, 0.98], [4.98, 10.52, 8.69], [7.92, 1.11, 10.9], [4.96, 4.16, 0.16], [10.22, 4.88, 2.89], [8.99, 6.97, 7.41], [0.77, 1.0, 5.15], [1.02, 1.61, 7.96], [6.7, 10.84, 3.34], [3.84, 3.26, 8.02], [6.24, 3.45, 7.45], [10.29, 3.09, 4.88], [0.72, 4.08, 6.95], [2.99, 10.21, 6.46], [1.71, 6.74, 2.25], [8.45, 9.56, 6.57], [2.17, 1.37, 10.68], [9.11, 10.09, 1.23], [8.04, 6.52, 4.33], [7.13, 5.66, 1.57], [7.22, 4.04, 9.71], [9.72, 1.89, 7.32], [10.82, 8.52, 5.08], [7.97, 1.04, 5.11], [1.97, 3.87, 1.24], [2.1, 10.01, 9.84]], "Ta": [[0.11, 2.33, 6.36], [1.58, 10.94, 0.35], [5.31, 3.81, 9.36], [9.45, 0.7, 0.69], [4.81, 3.0, 6.21], [4.57, 8.99, 6.95], [6.45, 0.3, 9.65], [7.41, 10.45, 5.2], [7.2, 1.75, 3.36], [5.13, 10.77, 2.05], [5.39, 5.88, 0.83], [10.75, 7.68, 0.42]]}}, "density": {"method": "The volume that VASP's r²SCAN+rVV10 gave after the learned potential's quench.", "known_error": "It was 4% from the measured density (root mean square) in 45 oxide glasses and dense films.", "g_per_cm3": 7.75}, "thermal_conductivity": {"method": "Calculated by the harmonic theory of Allen and Feldman, in r²SCAN+rVV10 without spin, by our plane-wave PAW DFT code. That relaxed the cell's atoms again at its volume, to 0.003 eV/Å, and found its force constants by perturbation theory, at 500 eV and Γ. They were interpolated to 4×4×4 wavevectors, with the long-ranged forces of the Born charges. A mode's diffusivity sums its couplings to the others by the heat flux, and we gave that sum's delta function a Gaussian's standard deviation of 1 meV, which is four spacings of the lower half of the modes. The modes have Bose–Einstein statistics, and the structure is frozen at every temperature. Anharmonicity, the long free paths of sound waves, any electrons' heat and a film's interfaces are left out.", "known_error": "It usually reads low, and it failed its check on films. For about 55 bulk oxide glasses at room temperature, it gave a median 0.8 of the measured value, and 0.65 to 1.1 for eight in ten. About a quarter of those were measured as diffusivities, which we multiplied by our own heat capacities. For 19 oxide and nitride films the median was 0.8 too, but that range was 0.5 to 1.6, and it predicted the changes between one laboratory's films no better than assuming none. In–Zn and In–Ga–Zn oxides read 0.45 to 0.75, and no oxide of Hf or Zr could be checked. Other temperatures are nearly unchecked, and the cold values can be much lower still, as Si₃N₄'s was at 100 K.", "at_300_k_w_per_m_k": 0.725, "along_x_y_and_z_at_300_k_w_per_m_k": [0.781, 0.668, 0.728], "by_temperature_w_per_m_k": {"100 K": 0.383, "150 K": 0.513, "200 K": 0.609, "250 K": 0.677, "300 K": 0.725, "400 K": 0.786, "500 K": 0.82, "600 K": 0.84}}, "dielectric_response": {"method": "Perturbation theory in r²SCAN+rVV10 by our DFT code, on a shifted 2×2×2 mesh, with the ions' part from the harmonic modes at Γ. One soft mode can dominate that part in a cell.", "known_error": "These weren't themselves checked against measurements. In 356 oxide cells both constants were a median 2% above those of a method in VASP, whose static constant erred by about 25% against measured oxides. That one was 1.6 to 1.8 times too high for five of nine films with much La or Zr, and only 0.4 to 0.6 of the four highest measured constants, those of Nb₂O₅, SrTa₂O₆, LaLuO₃ and a bismuth borate.", "electronic_dielectric_constant": 4.28, "static_dielectric_constant": 22.8, "mean_born_charges_e": {"Hf": 4.99, "La": 4.31, "O": -2.53, "Ta": 5.85}}, "run_times": ["r²SCAN+rVV10 relaxation, perturbation theory with a field and Allen–Feldman sums in our DFT code (99 atoms): 749 s on 16 vCPUs (AMD EPYC)."]}